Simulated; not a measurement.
{"formula": "Sr2PmPaS6", "space_group": "P2_1/c", "property": "refractive index and optical absorption", "method": {"name": "r²SCAN+rVV10 by independent particles, moved to HSE06's gap, without excitons, local fields, phonons or spin–orbit coupling", "program": "our DFT code", "known_error": "We have no test with 4f electrons held in the core, and in our tests on 54 other crystals with direct gaps over 1.2 eV, it missed the refractive index measured below the gap by 3% on average."}, "notes": ["The onsets share the error of HSE06's gap. In our three tests on gaps that end in an empty f level, HSE06 without spin–orbit coupling lay 0 to 1.1 eV above the measured optical gap.", "Coordinates of k are in the reciprocal axes of the conventional cell.", "The remaining notes are on the crystal's structure and ground state.", "Few compounds of Pa have been made, so a missing competing phase is likelier than usual.", "Pm is calculated as trivalent, with its 4f electrons held in the core, so their moment and levels are left out. Its PAW file is pslibrary's, regenerated with an added f projector that was set by agreement with VASP.", "The gap in r²SCAN+rVV10 is usually too narrow, but the 4f levels that are left out, above all Pr's and Tb's, can really lie inside a wide gap, and make the real one narrower still.", "With spin–orbit coupling a gap in r²SCAN+rVV10 is usually too narrow, so it needn't be nearer the real one than the gap without.", "The ground state's values with spin–orbit coupling are our DFT code's without it, plus the changes that VASP finds in r²SCAN, since our DFT code can't add it with our PAW files that hold 4f electrons in the core."], "caution": "Some of these results are doubtful; see the notes after them.", "values": {"refractive_index_at_long_wavelengths": 2.36, "electronic_permittivity": 5.57, "refractive_index_at_589_nm": 2.51, "refractive_index_at_589_nm_by_polarisation": {"at 7° from a": 2.49, "nearly perpendicular to the ab plane": 2.51, "along b": 2.52}, "birefringence_at_long_wavelengths": 0.029, "birefringence_at_589_nm": 0.034, "abbe_number": 11, "onset_of_direct_absorption_at_1_per_μm_eV": 3.34, "onset_above_band_gap_eV": 0.15, "onset_of_direct_absorption_at_10_per_μm_eV": 3.47, "direct_absorption_at_589_nm_per_μm": 0, "efficiency_of_an_ideal_solar_cell_0.5_μm_thick_by_direct_absorption_percent": 2.1}, "structure": {"cell": {"a": 6.949, "b": 7.501, "c": 12.309, "beta": 124.23}, "sites": [["Sr", "4e", 0.2208, 0.0831, 0.7494], ["Pm", "2a", 0, 0, 0], ["Pa", "2d", 0.5, 0, 0.5], ["S", "4e", 0.1309, 0.1851, 0.4376], ["S", "4e", 0.2566, 0.7002, 0.4336], ["S", "4e", 0.3817, 0.0434, 0.2574]], "relaxed_in": "r²SCAN+rVV10", "starting_structure": "a calculated one from the Alexandria database"}, "ground_state": {"method": "r²SCAN+rVV10", "program": "our DFT code", "energy_above_hull_meV_per_atom": 0, "magnetic_order_without_4f_moments": "none"}, "notes_on_the_results": {"notes": ["Every transition is moved up by 0.93 eV, which makes the least direct gap 3.19 eV, as in HSE06. That is also its band gap.", "The transition across r²SCAN+rVV10's least direct gap, at the zone-boundary point k = (0.5, 0, 0), is weak: its Kane energy 2|p|²/m is 0.02 eV, as a mean over polarisations. Several states lie at each end, and the Kane energy is summed over those at one end. The first transition at that point whose mean Kane energy is 1 eV or more lies 0.31 eV higher.", "The polarisations' onsets lie close together: their spread, from where one reaches 1 per μm to where all do, is 0.04 eV.", "Up to 10 eV, the mean ε₂, smoothed by 0.1 eV, has peaks of 5.8 at 3.9 eV, 8.1 at 5.9 eV and 5.6 at 8.6 eV.", "Sunlight (AM1.5G) offers 1.1 mA/cm² above the band gap of 3.19 eV, of which a film 500 nm thick on a mirror, with no reflection at its front, absorbs 0.8. With only the radiative loss of a perfect absorber with that gap, a film's efficiency would be 2.1%.", "If p, d or f levels of Pa form a band edge, spin–orbit coupling mixes them, which can brighten a weak or forbidden transition, though not one that parity forbids. The 4f electrons of Pm are held in the core, so every transition from or to them is missing, and the real crystal can absorb light below these onsets. r²SCAN+rVV10 misplaces the f levels of Pa, so the transitions from or to them are unreliable.", "Spin–orbit coupling, which is left out, narrows the least direct gap by an estimated 0.24 eV, and may move the onsets by as much.", "The remaining notes are on the crystal's structure and ground state.", "The ground state's band edges weren't searched for again with spin–orbit coupling, so its gap with that may be too wide."]}, "run_times": {"this_property": ["Our DFT code, HSE06 single point with band energies (20 atoms, 24 k-points, bands at 5 k-points): 2.9 min on 32 vCPUs (Intel Xeon).", "Our DFT code, r²SCAN+rVV10 single point with independent-particle optics (20 atoms, 36 k-points, 18-point k-mesh for the optics, 230 bands, k·p interpolation between the k-points): 22 s on 16 vCPUs (AMD EPYC).", "Our DFT code, r²SCAN+rVV10 single point with independent-particle optics (20 atoms, 36 k-points, 1 k-point for the optics, 90 empty bands): 30 s on 16 vCPUs (Intel Xeon).", "Together these used 1.8 vCPU-hours."]}}